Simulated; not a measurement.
{"film": "amorphous Ga–Zn oxide (Ga:Zn = 1:1)", "defect": "one added H", "method": "Plane-wave PAW DFT in VASP 6.6.1, with the potentials In_d, Ga_d_GW, Zn, O and H, at 450 eV, in a periodic amorphous cell of about 72 metal atoms, made self-consistent at the one k-point (¼, ¼, ¼). Each run begins with a rough one in PBEsol, which in a charged cell gives a BRMIX warning, as it starts from neutral atoms. Every run is a single point at a structure that r²SCAN relaxed in our DFT code, in a cell that a learned potential had quenched. A defect's structure is a minimum from a search about one site. It needn't be the lowest there, nor its charge the stable one. The cell has one defect for about 100 O, and a uniform background cancels any charge. Its O are matched to the perfect film's by the least movement, which also names any vacant site, and a distance from the defect is from the nearest of that site and its H. r²SCAN and LAK are meta-GGAs, and HSE06 is a screened hybrid. A quadrupole coupling, as NMR sees it, is C_Q = eQV_zz/h, where V_zz is the largest principal value in size of the electric field gradient at the nucleus, with the atoms at rest and no spin. η is that tensor's asymmetry, from 0 to 1, and near 1 the sign of C_Q means little. Q is 2.85783 for ²H, −25.58 for ¹⁷O, 772 for ¹¹⁵In, 107 for ⁷¹Ga and 122 for ⁶⁷Zn, in mb (Pyykkö, Mol. Phys. 116, 1328, 2018), the last good to 8%. The cores are frozen, so their polarisation is left out. The atoms described are any H, any hydroxyl's O, the nearest metal to any H on metal and, where electrons are trapped, the nearby metal or pair of metals whose spheres gain most s electrons in r²SCAN. Beside an H, those must also match the metals that hold the electrons in our DFT code. If that leaves no O or no metal, the most changed one is added, which is that within 4 Å whose 1s level the defect moves most, up or down. In, Ga and Zn count as bonded to O within 2.65, 2.35 and 2.5 Å, and to H within 2.45, 2.2 and 2.25, and H to O within 1.3.", "film's_making": "The film is modelled by 8 cubic, periodic and stoichiometric cells of 162 atoms, with no surface and no hydrogen of their own. A learned potential cooled each from a melt, at 10 K/ps from 1,900 to 700 K, at no pressure. r²SCAN relaxed the cells to zero pressure, though a cube keeps a shear stress of about 1 GPa, and aged them: it put a vacancy (neutral, and +2) or a proton at each O, or a hydride beside each metal atom, relaxed, undid that and relaxed again, and kept any form that was over 0.04 eV lower with no O–O or metal–metal bond. A wider search can still find lower ones. A sputtered or ALD film isn't made so, and its structure may differ.", "known_errors": "Against PySCF's r²SCAN with all electrons in 11 small molecules, the gradients at In, Ga and Zn were on average 10 to 12% too small with the usual potentials, and 2 to 4% with semicore ones, which free the next s and p shells. With either they were about 4% too small at O, and 3% too large at H. In four cells of amorphous InGaZnO₄, semicore potentials raised In's by 10%, Ga's by 9% and Zn's by 4%. No value here is corrected for that. In five defects' cells with the usual potentials, a cutoff of 600 eV or four k-points moved an element's in r²SCAN by under 1% on average. No larger cell was tried, and no second code has repeated a film.", "lab_check": "Against seven measured couplings of Zn, Ga and O in crystalline oxides and hydroxides, r²SCAN's median miss was 20%, which misses our bar of 15%, LAK's 20% and HSE06's 18%. r²SCAN's were 20 to 26% too small at three Ga, 43% at the one Zn, and up to 17% too large at three O. With semicore potentials, which we tried afterwards, its median miss was 18%. We found none at In or H, or in a film.", "series": "Quadrupole couplings: added H atoms in amorphous Ga–Zn oxide (Ga:Zn = 1:1)", "cell": {"name": "cell 8, site 138", "atoms_with_no_defect": "Ga36 Zn36 O90", "side_Å": 12.65, "film's_density_g/cm³": 5.17}, "charge": "−1", "hydrogen_is": "H on metal", "atoms_within_4_Å_of_the_defect_or_described_below,_by_their_numbers_in_this_cell,_xyz_in_Å": "H 162: 0.00 0.00 0.00; Zn 68: -0.78 -0.21 1.37; Zn 54: 0.40 1.75 0.24; O 158: 1.61 1.35 -1.23; O 133: -1.56 1.71 1.34; O 120: -1.16 -1.82 -1.63; Ga 0: -2.01 -0.23 -2.02; O 126: 0.51 -0.28 2.94; O 103: -1.92 -1.73 1.63; O 138: -1.14 1.29 -2.61; O 105: 1.71 2.13 1.60; Zn 63: -1.66 -2.74 0.05; O 82: 1.64 -2.58 0.97; Zn 69: 3.05 0.21 -1.17; Ga 24: 0.71 1.62 -2.77; O 87: -3.31 0.00 -0.71; Zn 45: 0.53 -2.20 -2.56; O 150: -0.44 3.39 -0.50; O 118: 2.67 -1.65 -1.85; Zn 52: 2.03 -1.55 2.62; Ga 21: -2.02 3.24 0.36; Zn 58: 1.81 1.23 3.26", "about_this_form": ["This form came from a search for H on metal, which usually isn't the lowest at this charge: in r²SCAN a hydroxyl beside a metal–metal bond is often lower."], "nuclei": [{"nucleus": "²H of atom 162", "is": "an H on metal", "neighbours_(and_how_many_O_each_metal_has)": "Zn at 1.60 Å (3 O), Zn at 1.82 Å (4 O); nearest O at 2.43 and 2.67 Å", "C_Q_MHz": {"r²SCAN": 0.048, "LAK": 0.05, "HSE06": 0.048}, "η": {"r²SCAN": 0.68, "LAK": 0.69, "HSE06": 0.72}}, {"nucleus": "¹⁷O of atom 133", "is": "the most changed O within 4 Å", "neighbours_(and_how_many_O_each_metal_has)": "Zn at 1.88 Å (4 O), Ga at 1.88 Å (4 O), Zn at 2.07 Å (3 O), Zn at 2.25 Å (4 O)", "from_the_defect_Å": 2.67, "in_the_perfect_film": "Zn at 1.93 Å (4 O), Ga at 1.95 Å (4 O), Zn at 2.07 Å (4 O), Zn at 2.16 Å (4 O)", "moved_from_there_Å": 0.34, "in_the_perfect_film_in_r²SCAN": {"C_Q_MHz": 4.4, "η": 0.51}, "C_Q_MHz": {"r²SCAN": 4.09, "LAK": -3.8, "HSE06": 4.29}, "η": {"r²SCAN": 0.97, "LAK": 0.99, "HSE06": 0.95}}, {"nucleus": "⁶⁷Zn of atom 68", "is": "the nearest metal to an H on metal", "neighbours": "O at 1.92, 2.03 and 2.07 Å; H at 1.60 Å; nearest metal Zn at 2.56 Å", "from_the_defect_Å": 1.6, "in_the_perfect_film": "O at 1.94, 2.00, 2.16 and 2.17 Å; nearest metal Zn at 2.94 Å", "moved_from_there_Å": 0.46, "in_the_perfect_film_in_r²SCAN": {"C_Q_MHz": 22.1, "η": 0.31}, "C_Q_MHz": {"r²SCAN": -23.7, "LAK": -23.9, "HSE06": -24.8}, "η": {"r²SCAN": 0.38, "LAK": 0.39, "HSE06": 0.37}}], "other_atoms_within_4_Å": {"columns": "the atom (and its neighbours), its distance from the defect in Å, C_Q in MHz in the perfect film in r²SCAN, the same here in r²SCAN, LAK and HSE06, and η here in r²SCAN", "rows": ["Zn 54 (4 O and 1 H, was 4 O) 1.82 25.4 7.8 7.7 7.6 0.63", "O 158 (GaZn2) 2.43 4.88 4.43 4.18 4.56 0.65", "O 120 (GaZn3, was GaZn2) 2.70 5.49 2.88 2.72 2.95 0.72", "Ga 0 (4 O) 2.86 10.1 -10.5 -10.5 -11.2 0.93", "O 126 (GaZn3) 2.99 -2.87 1.63 1.53 1.72 0.71", "O 103 (GaZn2) 3.06 4.10 3.55 3.30 3.69 0.72", "O 138 (Ga2Zn) 3.13 5.69 6.20 5.80 6.38 0.60", "O 105 (GaZn2) 3.16 4.41 4.71 4.30 4.94 0.41", "Zn 63 (4 O) 3.20 24.9 17.9 18.2 18.4 0.53", "O 82 (Ga2Zn) 3.21 5.12 5.41 5.06 5.59 0.23", "Zn 69 (4 O) 3.27 41.2 41.8 42.6 42.3 0.50", "Ga 24 (4 O) 3.28 12.6 14.0 14.0 14.8 0.98", "O 87 (Ga2Zn) 3.38 5.64 5.70 5.35 5.85 0.55", "Zn 45 (4 O) 3.42 25.9 32.1 32.6 32.6 0.90", "O 150 (GaZn2) 3.45 4.08 4.20 3.83 4.38 0.45", "O 118 (Ga2Zn2) 3.64 2.90 -2.49 -2.37 -2.64 0.95", "Zn 52 (4 O) 3.65 21.5 20.3 20.5 20.6 0.33", "Ga 21 (4 O) 3.84 -20.8 -24.7 -24.7 -25.9 0.68", "Zn 58 (4 O) 3.92 15.6 16.3 16.5 16.5 0.28"]}, "run_times": ["r²SCAN ground state, with core levels and field gradients, in VASP, 2 runs (162 to 163 atoms): 394 to 551 s each on 16 vCPUs (AMD EPYC, Intel Xeon).", "LAK ground state, with core levels and field gradients, in VASP (163 atoms): 741 s on 16 vCPUs (AMD EPYC).", "HSE06 ground state, with core levels and field gradients, in VASP (163 atoms): 3,308 s on 16 vCPUs (AMD EPYC)."]}